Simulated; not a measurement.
{"material": "amorphous SiO₂/largely crystalline HfO₂ with an oxide layer of 50% Ga and 50% Zr", "family": "dipole layers between amorphous silica and largely crystalline hafnia", "design": {"dopant": "Zr", "codopant": "Ga", "share": 50}, "added_cations_1e14_per_cm2": {"Ga": 3.63, "Zr": 3.63}, "method": "Learned potentials made this structure. NEP89 quenched the two films, and PET-MAD relaxed them, and then, with every mass set to 25 u, melted the middle of the stack at 5000 K, held it at 3200 K for 4.5 ps, cooled it to 1400 K in 9 ps and then to 100 K, and relaxed it. r²SCAN at 500 eV (PAW, Γ point, dipole correction) then relaxed it for up to 12 steps, towards 0.12 eV/Å. Atoms tagged 0 stayed where the potentials put them, and those tagged 2 moved as one body. The undoped stacks' and crystalline oxides' values were calculated beforehand in the DFT code, with the same PAW files. A threshold shift is the vacuum step of a blank, which is the same stack with a layer of HfO₂, less this stack's.", "check_against_measurements": "This method missed its check: for six elements, differences between mean shifts were 0.32 V off, where 0.25 was allowed and predicting no change gives 0.44. That supports a large change's direction, and not its size. The other quantities are unchecked. No measured shift was compared for Ga. No measured shift was compared for Zr.", "limits": "There is no silicon channel, gate metal or fixed charge, and the layer was put at the interface by hand. The potentials have no explicit long-range electrostatics. PET-MAD's energies favour large dipoles more than r²SCAN's do, so it probably exaggerates differences between layers. The slab's free faces can set its gap. The melt's height is fixed by an assumed volume for each oxide, which the added thickness mostly repeats.", "note": "This is one small glass. Its step scatters from glass to glass by 0.6 to 1.2 V, depending on the layer, so only the mean of many is a prediction. A state's shares are as the DFT code divides it among the atoms, and another division would give other shares.", "zero_of_the_shifts": "The blank only adds HfO₂ to HfO₂, which should shift nothing, yet its vacuum step lies 0.26 ± 0.05 V from that of the stack with no layer, for an unknown cause. So the zero of these shifts is unsure by about that much, and those from the blank were mostly more negative than the measured ones.", "threshold_shift_of_all_cells_V": {"mean": 0.006, "standard_error": 0.062, "cells": 125, "mean_from_the_stack_with_no_layer": 0.278}, "r2SCAN": {"vacuum_step_hafnia_less_silica_eV": -1.942, "slab_gap_eV": 3.919, "highest_filled_state_shares": {"O": 0.95, "Si": 0.02, "Hf": 0.02, "Ga": 0.0, "Zr": 0.01}, "lowest_empty_state_shares": {"O": 0.39, "Si": 0.0, "Hf": 0.6, "Ga": 0.0, "Zr": 0.01}, "threshold_shift_V": 0.398, "largest_force_left_eV_per_angstrom": 0.036, "dopants": {"Ga": {"effective_coordination_number": 4.1, "oxygen_bond_angstrom": 1.875, "share_of_its_oxygens_on_Si": 0.43, "share_of_its_oxygens_on_Hf": 0.5}, "Zr": {"effective_coordination_number": 4.6, "oxygen_bond_angstrom": 2.05, "share_of_its_oxygens_on_Si": 0.67, "share_of_its_oxygens_on_Hf": 0.44}}, "Si_O_Si_bridges": 38, "oxygens_on_one_Si": 20, "O_O_bonds": 0}, "structure_from_the_learned_potentials": {"cell_angstrom": [10.5, 10.5, 29.0], "elements": "O Si Si Si O O O Si O O O O O O O Si O O Si Si O O Si O O Si O O Si O Si O Si O Si O O O Si O O O O O Si Si O O O Si O O O O Si O O Si O O O O O Si O Si O Si Si Si O O O O O Hf O Hf O O Hf Hf Hf Hf Hf O O O Hf O O O O Hf O Hf O O O O O O O O O O O O O Hf O Hf Hf O Hf Hf O O O O Hf Hf O O O Hf O O Hf O Hf Hf Hf O O O Hf O O O O Hf O O Ga O Zr O Zr O O Ga Zr O O Ga O O O Zr Ga O O O O O", "tags": "1110101001101010110001001000111010000111111011110110101010000101001110101111211111112121212222212212122212221221222111112111222111222211221221211111111111111111111111", "positions_angstrom": [[4.107, 2.47, 15.281], [6.342, 9.9, 10.295], [4.758, 7.267, 12.765], [6.634, 8.382, 7.545], [4.675, 0.946, 12.609], [3.826, 2.789, 8.86], [10.444, 9.543, 14.695], [9.465, 2.589, 8.313], [0.504, 2.255, 7.849], [9.806, 3.467, 12.44], [3.759, 6.948, 11.551], [0.215, 10.23, 7.807], [7.38, 9.55, 11.516], [9.564, 5.928, 6.126], [4.806, 9.559, 10.771], [0.152, 10.073, 6.171], [5.376, 3.477, 11.09], [6.435, 0.98, 10.095], [8.408, 1.641, 5.876], [4.251, 2.934, 7.32], [5.741, 6.997, 7.547], [4.31, 8.775, 13.196], [5.97, 5.375, 7.468], [7.142, 5.053, 6.404], [10.272, 0.943, 11.874], [5.689, 0.572, 6.138], [8.088, 7.968, 7.002], [10.138, 7.206, 8.436], [1.393, 0.968, 11.623], [2.146, 4.867, 11.516], [9.248, 2.193, 11.57], [8.391, 1.663, 7.511], [4.982, 3.991, 9.633], [6.766, 9.087, 8.987], [2.854, 0.858, 6.184], [1.548, 0.157, 5.512], [4.211, 0.313, 5.468], [1.436, 1.09, 10.001], [0.337, 7.063, 9.853], [6.412, 2.549, 18.181], [7.771, 2.112, 12.384], [10.038, 6.05, 10.934], [4.018, 5.273, 9.64], [4.683, 4.481, 7.021], [10.133, 7.225, 12.1], [7.417, 8.55, 12.778], [4.826, 5.197, 16.26], [9.224, 2.416, 9.946], [3.076, 2.492, 6.259], [5.783, 5.747, 15.018], [1.884, 6.69, 9.646], [6.43, 4.784, 8.904], [0.238, 8.289, 10.988], [9.149, 4.119, 7.916], [0.083, 4.564, 16.428], [2.651, 0.53, 7.794], [6.348, 7.379, 12.435], [9.586, 7.378, 6.903], [9.504, 0.503, 5.478], [8.792, 3.213, 5.477], [6.974, 1.133, 5.287], [2.415, 10.222, 11.91], [6.045, 9.573, 6.632], [4.007, 9.964, 12.131], [5.433, 1.809, 7.175], [8.686, 4.574, 6.422], [10.009, 2.145, 18.31], [10.132, 0.403, 15.531], [2.947, 5.931, 10.613], [1.196, 0.878, 8.428], [8.826, 7.536, 16.208], [10.424, 8.464, 6.005], [8.326, 7.878, 20.068], [4.766, 2.611, 20.061], [1.405, 2.649, 20.009], [8.418, 6.536, 18.419], [10.146, 1.258, 21.897], [3.028, 3.969, 19.592], [5.009, 7.886, 19.998], [3.472, 10.359, 17.723], [4.838, 1.292, 18.39], [10.053, 3.816, 19.56], [10.191, 9.209, 19.635], [6.677, 9.242, 19.56], [6.646, 5.037, 23.286], [8.484, 5.166, 19.918], [4.898, 8.989, 23.65], [4.844, 5.118, 19.735], [4.898, 7.621, 22.18], [0.866, 6.005, 16.391], [3.142, 3.787, 21.7], [6.646, 6.505, 21.891], [10.15, 3.786, 21.703], [10.146, 5.036, 23.289], [3.144, 1.257, 21.895], [8.135, 1.44, 17.881], [4.893, 3.74, 23.651], [1.399, 8.986, 23.652], [1.194, 5.174, 19.499], [10.145, 6.505, 21.896], [8.265, 2.626, 20.005], [1.398, 3.739, 23.663], [1.395, 0.928, 23.712], [8.396, 0.932, 23.711], [7.237, 9.322, 14.187], [8.392, 6.184, 23.709], [6.653, 3.784, 21.703], [4.897, 0.93, 23.704], [1.588, 8.314, 16.424], [4.897, 2.371, 22.179], [6.654, 9.034, 21.697], [3.168, 3.906, 16.187], [1.395, 7.62, 22.177], [1.395, 6.182, 23.71], [8.397, 7.623, 22.178], [1.608, 6.779, 18.199], [3.144, 2.519, 18.029], [8.521, 10.323, 19.328], [1.986, 2.175, 12.632], [6.766, 7.884, 18.04], [10.146, 10.283, 23.283], [3.248, 9.211, 19.524], [1.312, 10.401, 19.254], [1.192, 3.474, 16.825], [3.148, 6.506, 21.895], [6.648, 10.286, 23.282], [10.148, 9.035, 21.696], [6.924, 4.705, 14.542], [6.657, 3.979, 19.618], [6.768, 5.362, 18.092], [1.395, 2.373, 22.186], [8.398, 2.375, 22.184], [3.145, 10.282, 23.282], [8.401, 3.74, 23.661], [9.918, 4.45, 14.952], [10.207, 7.643, 18.372], [3.145, 5.035, 23.287], [6.65, 1.257, 21.892], [6.194, 7.215, 15.62], [4.898, 6.182, 23.713], [8.4, 8.989, 23.653], [4.977, 6.361, 18.171], [3.145, 9.034, 21.695], [4.939, 10.438, 19.857], [3.333, 1.568, 13.921], [8.86, 7.785, 12.899], [1.051, 4.366, 13.031], [3.394, 7.745, 18.138], [0.097, 7.662, 15.22], [0.533, 6.628, 13.348], [9.544, 4.804, 17.677], [6.067, 1.901, 11.598], [8.371, 3.167, 14.443], [8.856, 10.464, 16.516], [2.886, 10.477, 14.604], [1.283, 1.559, 18.24], [9.812, 1.649, 14.603], [4.665, 6.09, 13.857], [7.936, 2.494, 16.169], [7.296, 8.852, 16.122], [2.416, 9.959, 16.222], [3.118, 5.256, 17.942], [2.262, 4.379, 14.515], [6.46, 10.463, 17.683], [1.565, 7.954, 20.026], [0.945, 0.633, 16.564]]}, "structure_after_r2SCAN": {"cell_angstrom": [10.5, 10.5, 29.0], "elements": "O Si Si Si O O O Si O O O O O O O Si O O Si Si O O Si O O Si O O Si O Si O Si O Si O O O Si O O O O O Si Si O O O Si O O O O Si O O Si O O O O O Si O Si O Si Si Si O O O O O Hf O Hf O O Hf Hf Hf Hf Hf O O O Hf O O O O Hf O Hf O O O O O O O O O O O O O Hf O Hf Hf O Hf Hf O O O O Hf Hf O O O Hf O O Hf O Hf Hf Hf O O O Hf O O O O Hf O O Ga O Zr O Zr O O Ga Zr O O Ga O O O Zr Ga O O O O O", "tags": "1110101001101010110001001000111010000111111011110110101010000101001110101111211111112121212222212212122212221221222111112111222111222211221221211111111111111111111111", "positions_angstrom": [[4.073, 2.46, 15.207], [6.311, 9.935, 10.251], [4.728, 7.28, 12.654], [6.634, 8.382, 7.545], [4.64, 0.954, 12.557], [3.826, 2.789, 8.86], [10.378, 9.553, 14.542], [9.465, 2.589, 8.313], [0.504, 2.255, 7.849], [9.764, 3.44, 12.338], [3.708, 7.002, 11.453], [0.215, 10.23, 7.807], [7.368, 9.601, 11.46], [9.564, 5.928, 6.126], [4.785, 9.575, 10.733], [0.152, 10.073, 6.171], [5.352, 3.502, 11.087], [6.383, 1.012, 10.028], [8.408, 1.641, 5.876], [4.251, 2.934, 7.32], [5.741, 6.997, 7.547], [4.292, 8.771, 13.144], [5.97, 5.375, 7.468], [7.142, 5.053, 6.404], [10.234, 0.889, 11.837], [5.689, 0.572, 6.138], [8.088, 7.968, 7.002], [10.138, 7.206, 8.436], [1.354, 0.943, 11.599], [2.139, 4.871, 11.443], [9.212, 2.136, 11.528], [8.391, 1.663, 7.511], [4.987, 3.996, 9.616], [6.766, 9.087, 8.987], [2.854, 0.858, 6.184], [1.548, 0.157, 5.512], [4.211, 0.313, 5.468], [1.42, 1.103, 9.992], [0.349, 7.053, 9.829], [6.32, 2.565, 18.024], [7.73, 2.078, 12.327], [10.042, 6.032, 10.897], [4.025, 5.279, 9.594], [4.683, 4.481, 7.021], [10.101, 7.226, 12.041], [7.375, 8.551, 12.674], [4.755, 5.168, 16.105], [9.198, 2.374, 9.92], [3.076, 2.492, 6.259], [5.72, 5.752, 14.891], [1.881, 6.685, 9.576], [6.43, 4.784, 8.904], [0.235, 8.283, 10.951], [9.149, 4.119, 7.916], [-0.001, 4.572, 16.267], [2.651, 0.53, 7.794], [6.311, 7.387, 12.298], [9.586, 7.378, 6.903], [9.504, 0.503, 5.478], [8.792, 3.213, 5.477], [6.974, 1.133, 5.287], [2.386, 10.204, 11.867], [6.045, 9.573, 6.632], [3.979, 9.968, 12.092], [5.433, 1.809, 7.175], [8.686, 4.574, 6.422], [9.913, 2.149, 18.14], [10.05, 0.409, 15.381], [2.939, 5.935, 10.542], [1.196, 0.878, 8.428], [8.718, 7.553, 16.076], [10.424, 8.464, 6.005], [8.236, 7.888, 19.898], [4.662, 2.624, 19.885], [1.312, 2.651, 19.834], [8.328, 6.553, 18.244], [10.049, 1.276, 21.715], [2.94, 3.981, 19.42], [4.915, 7.906, 19.829], [3.388, 10.364, 17.572], [4.748, 1.307, 18.224], [9.964, 3.832, 19.377], [10.097, 9.214, 19.454], [6.581, 9.262, 19.402], [6.549, 5.055, 23.103], [8.394, 5.174, 19.74], [4.8, 9.007, 23.468], [4.754, 5.129, 19.536], [4.801, 7.639, 21.997], [0.772, 6.014, 16.239], [3.045, 3.804, 21.517], [6.549, 6.523, 21.709], [10.052, 3.804, 21.52], [10.049, 5.053, 23.106], [3.047, 1.275, 21.712], [8.043, 1.456, 17.722], [4.796, 3.758, 23.468], [1.302, 9.004, 23.469], [1.106, 5.172, 19.326], [10.048, 6.523, 21.713], [8.174, 2.636, 19.826], [1.301, 3.757, 23.48], [1.298, 0.946, 23.53], [8.299, 0.95, 23.529], [7.155, 9.309, 14.079], [8.295, 6.202, 23.527], [6.556, 3.802, 21.52], [4.8, 0.948, 23.522], [1.477, 8.335, 16.321], [4.8, 2.389, 21.996], [6.556, 9.052, 21.514], [3.09, 3.903, 16.055], [1.298, 7.638, 21.995], [1.298, 6.2, 23.527], [8.3, 7.64, 21.995], [1.53, 6.791, 18.034], [3.05, 2.524, 17.868], [8.429, 10.321, 19.154], [1.932, 2.17, 12.58], [6.679, 7.902, 17.895], [10.049, 10.3, 23.1], [3.169, 9.214, 19.348], [1.209, 10.408, 19.079], [1.101, 3.482, 16.677], [3.051, 6.524, 21.713], [6.551, 10.304, 23.099], [10.051, 9.053, 21.513], [6.885, 4.746, 14.416], [6.57, 4.005, 19.438], [6.685, 5.377, 17.913], [1.298, 2.391, 22.004], [8.301, 2.393, 22.002], [3.048, 10.3, 23.099], [8.304, 3.758, 23.479], [9.856, 4.46, 14.787], [10.12, 7.634, 18.217], [3.048, 5.053, 23.104], [6.553, 1.275, 21.71], [6.076, 7.216, 15.531], [4.801, 6.2, 23.53], [8.302, 9.007, 23.47], [4.896, 6.366, 17.963], [3.048, 9.052, 21.512], [4.847, 10.459, 19.697], [3.29, 1.584, 13.84], [8.808, 7.77, 12.811], [0.989, 4.372, 12.915], [3.32, 7.751, 17.962], [-0.001, 7.677, 15.108], [0.495, 6.631, 13.28], [9.447, 4.807, 17.501], [6.017, 1.905, 11.543], [8.304, 3.182, 14.299], [8.779, 10.466, 16.367], [2.877, 10.476, 14.499], [1.184, 1.573, 18.073], [9.744, 1.666, 14.471], [4.622, 6.076, 13.712], [7.865, 2.511, 16.02], [7.182, 8.882, 16.007], [2.324, 9.956, 16.084], [3.024, 5.268, 17.765], [2.209, 4.368, 14.387], [6.368, 10.479, 17.522], [1.48, 7.965, 19.846], [0.868, 0.645, 16.4]]}, "run_times": ["melt and quench of 2 cells with the learned potential PET-MAD, 64 runs (166 atoms): 2,154 to 4,766 s each on 4 vCPUs (AMD EPYC, Intel Xeon).", "r²SCAN relaxation, 128 runs (166 atoms): 99 to 749 s each on 16 vCPUs (AMD EPYC, Intel Xeon).", "HSE06 single point, 4 runs (166 atoms): 464 to 892 s each on 16 vCPUs (AMD EPYC, Intel Xeon)."]}